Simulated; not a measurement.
{"formula": "C15H10KNO5", "space_group": "P2_1", "property": "one free layer's structure and bands, and the energy to peel it off the crystal", "method": {"name": "r²SCAN+rVV10, with HSE06 for the gap that is marked so", "program": "dft", "known_error": "In our tests its exfoliation energies lay within the wide scatter of measurements for three crystals and 35% under the one measurement for a fourth, the gaps of 11 monolayers were on average a fifth narrower than tunnelling spectra give on a substrate (which itself narrows them), and the ionisation energies of three dichalcogenides were within 0.15 eV of the usual values on a substrate, so that with the narrow gaps their affinities came out 0.4 to 0.6 eV too large, while wide-gap BN's ionisation energy was 1.5 eV too small. Those tests were all without HSE06."}, "notes": ["Energies are for each Å² that the layer has in the crystal.", "The layers touch through hydrogen atoms and may be held by hydrogen bonds, which hold none of the crystals in our tests.", "X lies along the layer's a, and Y along its b.", "Here k is in the reciprocal vectors of the layer's cell.", "The layer's values leave out spin–orbit coupling.", "The shortest contact between the crystal's layers is H–H.", "The layer was relaxed with about 14 Å of vacuum between its images, keeping its symmetry, and wasn't tested for distortions or unstable vibrations.", "The space group and the ground state are the bulk crystal's, as are the sizes of the errors in the later notes, though their warnings about the method hold for the layer too.", "The remaining notes are on the crystal's structure and ground state.", "The gap in r²SCAN+rVV10 is typically 20 to 30% too narrow, by our tests."], "caution": "Some of these results are doubtful; see the notes after them.", "values": {"exfoliation_energy_meV_per_Å2": null, "exfoliation_energy_without_relaxing_the_layer_meV_per_Å2": 45.9, "layer_band_gap_eV": null, "layer_spacing_in_the_crystal_Å": 10.93, "shortest_contact_between_layers_Å": 2.14}, "structure": {"free_layer": {"layer_group_in_its_standard_setting": "p2_111", "cell": {"a": 5.933, "b": 7.747, "gamma": 90.0}, "columns": ["element", "x", "y", "height_Å"], "atoms": [["K", 0.276, 0.9264, -1.212], ["K", 0.776, 0.0736, 1.212], ["C", 0.6823, 0.1977, -6.78], ["C", 0.8295, 0.0645, -6.522], ["C", 0.5527, 0.4962, -6.302], ["C", 0.7041, 0.3574, -6.112], ["C", 0.5803, 0.6487, -5.616], ["C", 0.0001, 0.0836, -5.561], ["C", 0.8831, 0.378, -5.179], ["C", 0.0267, 0.2381, -4.893], ["C", 0.7603, 0.6695, -4.719], ["C", 0.9095, 0.5358, -4.502], ["C", 0.1901, 0.2489, -3.782], ["C", 0.0833, 0.5534, -3.463], ["C", 0.3212, 0.4134, -1.805], ["C", 0.5321, 0.2984, -1.661], ["C", 0.145, 0.3824, -0.715], ["C", 0.645, 0.6176, 0.715], ["C", 0.0321, 0.7016, 1.661], ["C", 0.8212, 0.5866, 1.805], ["C", 0.5834, 0.4466, 3.463], ["C", 0.6901, 0.7511, 3.782], ["C", 0.4095, 0.4642, 4.502], ["C", 0.2603, 0.3305, 4.719], ["C", 0.5267, 0.7619, 4.893], ["C", 0.3831, 0.622, 5.179], ["C", 0.5001, 0.9164, 5.561], ["C", 0.0803, 0.3513, 5.616], ["C", 0.2041, 0.6426, 6.112], ["C", 0.0527, 0.5038, 6.302], ["C", 0.3295, 0.9355, 6.522], ["C", 0.1823, 0.8023, 6.78], ["O", 0.3028, 0.1246, -3.44], ["O", 0.1158, 0.6901, -2.881], ["O", 0.6964, 0.3318, -2.409], ["O", 0.03, 0.2238, -0.867], ["O", 0.5315, 0.192, -0.718], ["O", 0.0315, 0.808, 0.718], ["O", 0.53, 0.7762, 0.867], ["O", 0.1964, 0.6682, 2.409], ["O", 0.6158, 0.3099, 2.881], ["O", 0.8027, 0.8754, 3.44], ["N", 0.2066, 0.4062, -3.113], ["N", 0.7066, 0.5938, 3.113], ["H", 0.5459, 0.1812, -7.491], ["H", 0.8105, 0.9422, -7.034], ["H", 0.4126, 0.4796, -6.987], ["H", 0.4617, 0.7537, -5.749], ["H", 0.109, 0.9766, -5.298], ["H", 0.7801, 0.7883, -4.16], ["H", 0.3828, 0.5456, -1.707], ["H", 0.9008, 0.2475, -1.48], ["H", 0.0252, 0.4898, -0.734], ["H", 0.7305, 0.6179, -0.251], ["H", 0.2305, 0.3821, 0.251], ["H", 0.5252, 0.5102, 0.734], ["H", 0.4008, 0.7525, 1.48], ["H", 0.8828, 0.4544, 1.707], ["H", 0.2801, 0.2117, 4.16], ["H", 0.609, 0.0234, 5.298], ["H", 0.9617, 0.2463, 5.749], ["H", 0.9126, 0.5204, 6.987], ["H", 0.3105, 0.0578, 7.034], ["H", 0.0459, 0.8188, 7.491]], "relaxed_in": "r²SCAN+rVV10"}, "bulk_crystal": {"cell": {"a": 8.67, "b": 6.501, "c": 11.092, "beta": 99.76}, "sites": [["K", "2a", 0.0807, -0.006, 0.1136], ["C", "2a", 0.0626, 0.4872, 0.3282], ["C", "2a", 0.0664, 0.4833, 0.455], ["C", "2a", 0.2001, 0.484, 0.2814], ["C", "2a", 0.2078, 0.4695, 0.6672], ["C", "2a", 0.2072, 0.4781, 0.5349], ["C", "2a", 0.2588, 0.2749, 0.9089], ["C", "2a", 0.3373, 0.6584, 0.9416], ["C", "2a", 0.346, 0.4805, 0.3605], ["C", "2a", 0.349, 0.4788, 0.489], ["C", "2a", 0.3577, 0.4567, 0.8765], ["C", "2a", 0.3681, 0.9771, 0.4764], ["C", "2a", 0.3705, 0.9795, 0.6031], ["C", "2a", 0.4934, 0.4773, 0.5696], ["C", "2a", 0.4897, 0.4813, 0.3169], ["C", "2a", 0.4968, 0.4753, 0.7023], ["O", "2a", 0.0873, 0.4568, 0.7103], ["O", "2a", 0.1808, 0.3001, 0.9928], ["O", "2a", 0.1872, 0.7495, 0.9168], ["O", "2a", 0.2729, 0.1104, 0.8517], ["O", "2a", 0.3803, 0.9735, 0.2243], ["N", "2a", 0.3531, 0.4741, 0.7438], ["H", "2a", 0.0406, 0.9842, 0.5068], ["H", "2a", 0.0488, 0.995, 0.7329], ["H", "2a", 0.1984, 0.482, 0.1831], ["H", "2a", 0.2064, 0.8934, 0.8917], ["H", "2a", 0.2581, 0.9757, 0.4129], ["H", "2a", 0.2628, 0.9833, 0.6401], ["H", "2a", 0.3688, 0.6252, 0.0397], ["H", "2a", 0.4244, 0.7666, 0.9177], ["H", "2a", 0.4787, 0.4126, 0.9111], ["H", "2a", 0.4902, 0.487, 0.2193]], "relaxed_in": "r²SCAN+rVV10", "starting_structure": "a measured one from the Crystallography Open Database"}}, "ground_state": {"method": "r²SCAN+rVV10", "program": "dft", "energy_above_hull_meV_per_atom": 175, "magnetic_order": "none"}, "notes_on_the_results": {"notes": ["As the free layer relaxes it breaks or forms bonds (C–H goes from 6.63 to 1.09 Å), so it's no longer the crystal's layer. The state of the free layer is in doubt, since its cell was still changing at our limit on its steps. So the relaxed layer's figures are unreliable, and none is given as a value. Its structure is given as its runs left it.", "The layer changes its shape when it's freed, with atoms moving by up to 3.8 Å.", "The layer's gap comes out indirect, with its valence top at a point near k = (0.4, 0.5) and its conduction bottom at Γ, but by under 0.1 eV, too little for the method to settle.", "In HSE06, by the DFT code, at the same positions and without spin–orbit coupling, the layer's gap is 3.07 eV, direct or nearly so. The crystal's gap in HSE06 is 2.94 eV."]}, "run_times": {"this_property": ["r²SCAN+rVV10 single point, 5 runs (64 atoms): from 18 s to 26 s (both of those: 36 k-points) on 16 vCPUs (AMD EPYC), summing to 1.9 min.", "r²SCAN+rVV10 relaxation in a fixed cell, 11 runs (64 atoms, 12 k-points, cell with vacuum): from 46 s (9 steps) to 2.5 min (23 steps) on 16 vCPUs, summing to 15 min.", "r²SCAN+rVV10 single point with band energies, 2 runs (64 atoms, 12 k-points, cell with vacuum): 49 s (bands at 28 k-points) and 54 s (bands at 37 k-points) on 16 vCPUs (AMD EPYC).", "HSE06 single point with band energies, 2 runs (64 atoms, bands at 2 k-points): 25 s (18 k-points) and 53 s (9 k-points, cell with vacuum) on 32 vCPUs (AMD EPYC).", "Together these used 5.8 vCPU-hours."]}}